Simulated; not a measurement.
{"formula": "B0.946Al0.054N", "space_group": "P6_3/mmc", "property": "random alloy", "of": {"alloy": "B1-xAlxN", "x": 0.054}, "method": {"name": "r²SCAN+rVV10 on a special quasirandom cell of 112 atoms, at 0 K and without the entropy of mixing; the gap is HSE06's without spin–orbit coupling, self-consistent on one k-point, plus what a dense mesh adds in the end members, and with degenerate band edges averaged", "program": "The DFT code, and icet 4.0 for the arrangement"}, "notes": ["In our tests two codes' mixing energies differed by up to 1.3 meV per atom, which here would be 0.05 eV in the interaction parameter.", "The cell holds only 3 Al atoms, so it is a rough stand-in for a random alloy.", "The distances are means over each shared site's 3 nearest atoms in the structure that is given, and leave out any bond that the cell has formed since.", "Our list of phases has no other structure of this formula, so none was compared.", "Coordinates of k are in the reciprocal axes of the conventional cell."], "caution": "Some of these results are doubtful; see the notes after them.", "values": {"band_gap_eV": 5.15, "band_gap_with_spin_orbit_eV": 5.15, "gap_type": null, "bowing_at_this_x_eV": null, "end_members_gaps_in_this_structure_eV": {"BN": 5.52}, "mixing_energy_meV_per_atom": 61.5, "interaction_parameter_eV_per_shared_site": 2.425, "formation_energy_eV_per_atom": -1.356, "density_g_per_cm3": 2.37, "volume_Å3_per_atom": 8.98, "volume_above_vegards_law_percent": 0.4, "mean_lengths_of_the_given_structures_bonds_Å": {"B–N": 1.45, "Al–N": 1.77}}, "structure": {"cell": {"a": 2.521, "c": 6.533}, "sites": [[{"B": 0.946, "Al": 0.054}, "2c", "1/3", "2/3", 0.25], ["N", "2d", "1/3", "2/3", 0.75]], "relaxed_in": "r²SCAN+rVV10", "starting_structure": "one between the relaxed BN and AlN, both begun in the structure of BN, which is a measured one from the Crystallography Open Database"}, "ground_state": {"method": "r²SCAN+rVV10", "program": "dft", "energy_above_hull_meV_per_atom": 67}, "notes_on_the_results": {"notes": ["The cell didn't keep the structure that is given, since its atoms moved up to 1.0 Å from their sites, so its values are those of a distorted form.", "The valence top has only 34% of its weight near k = (0.39, 0.22, 0), unlike an end member's, so the gap counts as neither direct nor indirect. It may be narrower in a larger cell.", "The bowing has no value, since the end members' structures differ too much. Taken as they stand, the gaps would give 11.26 eV.", "That figure is of the gap from near k = (0.39, 0.22, 0) to M, which is 5.61 eV in BN and 7.64 in AlN.", "In the form that it relaxes to, AlN has a gap of 4.77 eV.", "AlN keeps this space group, but differs much from BN in its atoms' places or its cell's shape, and the mixing energy and Vegard's law are taken from that form.", "Among measured and predicted phases the hull is of BN (P6_3/mmc) and AlN (P6_3mc), and lies 6 meV per atom below those end members.", "The structure is the supercell's average, in BN's symmetry, and the atoms lie up to 1.02 Å from its sites. A learned potential took the relaxation's first steps, and DFT finished it.", "The formation energy is relative to α-rhombohedral B, fcc Al and N₂ molecules."], "on_the_method": {"known_error": "In our tests on crystals other than halides to which it gave 4 to 6 eV, HSE06 missed 14 measured band gaps by 0.4 eV on average, nearly always too narrow, and 28 edges of absorption by as much, either way."}}, "run_times": {"this_property": ["r²SCAN+rVV10 single point, 6 runs (4 atoms): from 1 s (1,089 k-points) to 5 s (192 k-points, spin-polarised) on 4 vCPUs, summing to 20 s.", "r²SCAN+rVV10 relaxation, 6 runs (4 atoms): from 5 s (180 k-points, 2 steps) to 35 s (147 k-points, 15 steps) on 4 vCPUs, summing to 82 s.", "r²SCAN+rVV10 relaxation (112 atoms, 2×2×2 k-mesh, 10 steps): 4.2 min on 16 vCPUs (AMD EPYC).", "r²SCAN+rVV10 single point with band energies, 7 runs (4 atoms): from 2 s (324 k-points, bands at 38 k-points) to 5 s (324 k-points, bands at 140 k-points) on 4 vCPUs, summing to 18 s.", "r²SCAN+rVV10 single point with band energies (112 atoms, 1 k-point, bands at 15 k-points): 1.7 min on 16 vCPUs (AMD EPYC).", "The learned potential PET-MAD, first guess at the structure, which DFT may not use (4 atoms): 17 s on 4 vCPUs (AMD EPYC).", "The learned potential PET-MAD, relaxations of the shaken end members, with the choice of their supercell (112 atoms): 71 s on 4 vCPUs (AMD EPYC).", "HSE06 single point with band energies, 4 runs (4 atoms, bands at 5 k-points): from 5 s (180 k-points) to 7 s (28 k-points) on 16 vCPUs (AMD EPYC), summing to 26 s.", "icet and the learned potential PET-MAD, search for a special quasirandom structure, and its relaxation to start DFT from (112 atoms): 4.0 min on 4 vCPUs (AMD EPYC).", "r²SCAN+rVV10+SOC single point with band energies, 2 runs (4 atoms, 28 k-points, bands at 5 k-points): 4 to 7 s each on 4 vCPUs.", "HSE06 single point with unfolded bands (112 atoms, 1 k-point, bands at 4 k-points): 3.0 min on 16 vCPUs (AMD EPYC).", "Together these used 3.0 vCPU-hours.", "Its runs, timed or not, include those on its pure end members."]}}